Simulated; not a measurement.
{"formula": "BiS2", "space_group": "C2/m", "property": "refractive index and optical absorption", "method": {"name": "r²SCAN+rVV10 by independent particles, moved to HSE06's gap, without excitons, local fields, phonons or spin–orbit coupling", "program": "dft", "known_error": "In our tests on 54 crystals with direct gaps over 1.2 eV, it missed the refractive index measured below the gap by 3% on average, while Abbe numbers were about a quarter too high, and absorption near the edge was often only half the measured."}, "notes": ["Local fields would lower the index and the absorption most for light polarised perpendicular to its layers. In our tests on four layered semiconductors, that index less the one within the layers was 0.2 to 0.6 too high, so a large birefringence may be half the real one, and a small one many times too small or of the wrong sign. If p, d or f levels of Bi form a band edge, spin–orbit coupling mixes them, which can brighten a weak or forbidden transition, though not one that parity forbids, and can shrink the spread between polarisations.", "The onsets share the error of HSE06's gap. In our tests on 56 compounds of Tl, Pb or Bi, HSE06 without spin–orbit coupling missed the measured gap by 0.5 eV on average, and was usually too wide.", "Coordinates of k are in the reciprocal axes of the conventional cell.", "The remaining notes are on the crystal's structure and ground state.", "Without spin–orbit coupling, the gap in r²SCAN+rVV10 of a compound of Pb, Bi or Po can be far wider than the real one, as it is in PbTe and Bi₂Te₃.", "With spin–orbit coupling a gap in r²SCAN+rVV10 is usually too narrow, so it needn't be nearer the real one than the gap without."], "caution": "Some of these results are doubtful; see the notes after them.", "values": {"refractive_index_at_long_wavelengths": 3.41, "electronic_permittivity": 11.6, "refractive_index_at_589_nm": 4.39, "refractive_index_at_589_nm_by_polarisation": {"perpendicular to the ab plane": 3.76, "along a": 4.56, "along b": 4.81}, "birefringence_at_long_wavelengths": 0.456, "birefringence_at_589_nm": 1.048, "abbe_number": null, "onset_of_direct_absorption_at_1_per_μm_eV": 1.92, "onset_above_band_gap_eV": 0.23, "onset_of_direct_absorption_at_10_per_μm_eV": 2.18, "direct_absorption_at_589_nm_per_μm": 7.1, "efficiency_of_an_ideal_solar_cell_0.5_μm_thick_by_direct_absorption_percent": 20.8}, "structure": {"cell": {"a": 15.835, "b": 4.021, "c": 11.404, "beta": 127.47}, "sites": [["Bi", "4i", 0.1053, 0, 0.3844], ["Bi", "4i", 0.203, 0, 0.1047], ["S", "4i", 0.1565, 0, 0.841], ["S", "4i", 0.2866, 0, 0.6509], ["S", "4i", 0.4229, 0, 0.4653], ["S", "4i", 0.4642, 0, 0.052]], "relaxed_in": "r²SCAN+rVV10", "starting_structure": "a calculated one from the Materials Project"}, "ground_state": {"method": "r²SCAN+rVV10", "program": "dft", "energy_above_hull_meV_per_atom": 11, "magnetic_order": "none"}, "notes_on_the_results": {"notes": ["Every transition is moved up by 0.37 eV, which makes the least direct gap 1.91 eV, as in HSE06. The band gap in HSE06 is 1.69 eV, and without phonons nothing is absorbed between the two.", "The transition across r²SCAN+rVV10's least direct gap, at a point near k = (0.33, 0, −0.12), is weak: its Kane energy 2|p|²/m is 0.11 eV, as a mean over polarisations. The first transition at that point whose mean Kane energy is 1 eV or more lies 0.69 eV higher.", "Some polarisation reaches 1 per μm at 1.91 eV, and at 2.07 eV all of them do, a spread of 0.16 eV.", "Up to 9 eV, the mean ε₂, smoothed, has a peak of 17 at 4.2 eV.", "Light of 589 nm lies above the direct gap, so the index there is the real part of a complex one, which we haven't tested and which can change fast with the wavelength. The mean index rises by 0.2648 from 656 to 486 nm, for an Abbe number of 12.8, which doesn't count, since the crystal absorbs at or near those wavelengths.", "Sunlight (AM1.5G) offers 22.7 mA/cm² above the band gap of 1.69 eV, of which a film 500 nm thick on a mirror, with no reflection at its front, absorbs 16.3. With only the radiative loss of a perfect absorber with that gap, a film's efficiency would be 20.8%.", "Spin–orbit coupling, which is left out, narrows the least direct gap by 0.65 eV, and may move the onsets by as much. The absorption at 589 nm could then be much stronger. A solar cell's efficiency could be far from this one."]}, "run_times": {"this_property": ["HSE06 single point with band energies (12 atoms, 81 k-points, bands at 7 k-points): 3.5 min on 16 vCPUs (Intel Xeon).", "r²SCAN+rVV10 single point with independent-particle optics, 2 runs (12 atoms, 81 k-points): 38 s (1 k-point for the optics, 21 empty bands) and 14 min (54 empty bands) on 4 vCPUs (AMD EPYC).", "Together these used 1.9 vCPU-hours."]}}